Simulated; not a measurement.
{"formula": "Hf2Ni7", "space_group": "C2/m", "property": "relaxed structure and formation energy", "method": {"name": "r²SCAN", "program": "dft", "known_error": "On alloys and other crystals with few anions or none in our tests, it missed measured formation enthalpies by 0.05 eV per atom and volumes by 1.5% on average. Its competing phases and elements may have used any of our builds. Put on one zero, their energies agreed within 0.13 meV per atom in nine of ten, but about one magnetic run in fifty ended in another state."}, "notes": ["A learned potential took the relaxation's first steps, and DFT finished it. No distortion of lower symmetry was looked for, except any that an order of spins or orbitals brings, so the crystal may be unstable against one.", "The values with spin–orbit coupling rest on a further run, with no atom moved. All the others leave it out.", "The hull is built from a list of measured and predicted phases of these elements, in the same method. Most of those were relaxed by a learned potential and then loosely by DFT, which in a few left the potential's cell as it was.", "In our tests the cohesive energies of 22 transition metals missed by 0.4 eV per atom on average, and a compound carries its elements' errors in proportion.", "The states at the Fermi level are averaged over about 0.1 eV.", "A label such as Ni1 counts that element's sites, in the structure's order.", "The formation energy is relative to hcp Hf and ferromagnetic fcc Ni.", "Our list of phases has no other structure of this formula, so none was compared.", "The relaxed crystal is itself among the listed phases, one from the Materials Project."], "structure": {"cell": {"a": 4.617, "b": 8.125, "c": 6.21, "beta": 106.15}, "sites": [["Hf", "4i", 0.393, 0, 0.7285], ["Ni", "2a", 0, 0, 0], ["Ni", "4e", 0.25, 0.25, 0], ["Ni", "8j", 0.1286, 0.165, 0.3444]], "relaxed_in": "r²SCAN", "before_relaxation": {"source": "a calculated one from the Materials Project", "space_group": "C2/m", "cell": {"a": 4.61, "b": 8.104, "c": 6.2, "beta": 106.09}, "sites": [["Hf", "4i", 0.3934, 0, 0.7283], ["Ni", "2a", 0, 0, 0], ["Ni", "4e", 0.25, 0.25, 0], ["Ni", "8j", 0.1283, 0.1647, 0.3449]]}}, "values": {"formation_energy_eV_per_atom": -0.429, "energy_above_hull_meV_per_atom": 16, "cohesive_energy_eV_per_atom": 5.46, "band_gap_eV": 0.0, "states_at_fermi_level_per_eV_per_atom": 0.79, "unenhanced_sommerfeld_coefficient_mJ_per_K2_per_mol_of_atoms": 1.85, "density_g_per_cm3": 11.4, "volume_Å3_per_atom": 12.43, "magnetic_order": "none", "formation_energy_with_spin_orbit_eV_per_atom": -0.432, "band_gap_with_spin_orbit_eV": 0.0, "states_at_fermi_level_with_spin_orbit_per_eV_per_atom": 0.79, "dimensions_of_bonding": 3, "is_polar": false, "nearest_neighbours_Å": {"Ni–Ni": 2.31, "Hf–Ni": 2.68}, "neighbours": {"Hf": "14 Ni at 2.68 to 2.85 Å and 2 Hf at 3.24 and 3.25 Å", "Ni1": "8 Ni (4 at 2.34 and 4 at 2.45 Å) and 4 Hf (2 at 2.80 and 2 at 2.84 Å) [icosahedron]", "Ni2": "8 Ni at 2.31 to 2.46 Å and 4 Hf (2 at 2.83 and 2 at 2.85 Å) [icosahedron]", "Ni3": "8 Ni at 2.39 to 2.69 Å and 4 Hf at 2.68 to 2.76 Å"}, "lowest_mixture_of_other_formulas": [{"formula": "HfNi3", "space_group": "P6_3/mmc", "share_of_atoms": 0.889, "formation_energy_eV_per_atom": -0.501}, {"formula": "Ni", "share_of_atoms": 0.111}], "energy_above_that_mixture_meV_per_atom": 16}, "measured": ["Measured: formation enthalpy -0.4571 eV/atom (298 K, direct synthesis calorimetry).", "Measured: formation enthalpy -396.9 kJ/mol (298 K, direct synthesis calorimetry)."], "notes_on_the_results": {"notes": ["No lower state came from starting with parallel or opposed spins."]}, "run_times": {"relaxation_and_ground_state": ["The learned potential PET-OMat, first guess at the structure, which DFT may not use (9 atoms): 8 s on 4 vCPUs (Intel Xeon).", "r²SCAN single point, 2 runs (9 atoms): 14 s (320 k-points, light settings) and 23 s (80 k-points, spin-polarised) on 4 vCPUs (AMD EPYC).", "r²SCAN single point, 10 runs (9 atoms): from 10 s to 26 s (both of those: 320 k-points, spin-polarised, light settings) on 16 vCPUs (AMD EPYC), summing to 2.2 min.", "r²SCAN relaxation (9 atoms, 384 k-points, 5 steps): 14 s on 16 vCPUs (AMD EPYC).", "r²SCAN single point with band energies (9 atoms, 486 k-points, bands at 509 k-points): 19 s on 16 vCPUs (AMD EPYC).", "r²SCAN single point with density of states (9 atoms, 180 k-points, 1,440-point k-mesh for the density of states): 15 s on 16 vCPUs (AMD EPYC).", "r²SCAN+SOC single point with density of states (9 atoms, 180 k-points, 1,440-point k-mesh for the density of states): 45 s on 16 vCPUs (AMD EPYC).", "Together these used 64 vCPU-minutes."]}}